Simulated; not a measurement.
{"formula": "CsZn4(BO3)3", "space_group": "P2/c", "property": "band gap", "method": {"name": "HSE06, without phonons or spin–orbit coupling, but for the values that name the coupling", "program": "dft"}, "notes": ["Coordinates of k are in the reciprocal axes of the conventional cell."], "values": {"band_gap_eV": 4.83, "gap_type": "indirect", "valence_top_at": "zone-boundary point k = (0.5, 0.5, 0)", "conduction_bottom_at": "Γ", "least_direct_gap_eV": 4.87, "least_direct_gap_at": "Γ", "band_gap_with_spin_orbit_eV": 4.83}, "structure": {"cell": {"a": 6.859, "b": 5.015, "c": 12.951, "beta": 92.51}, "sites": [["Cs", "2e", 0, 0.24, 0.25], ["Zn", "4g", 0.212, 0.3333, 0.5609], ["Zn", "4g", 0.4867, 0.1468, 0.1263], ["B", "2f", 0.5, 0.6517, 0.25], ["B", "4g", 0.193, 0.1534, 0.958], ["O", "2f", 0.5, 0.3753, 0.25], ["O", "4g", 0.044, 0.2482, 0.8981], ["O", "4g", 0.271, 0.1017, 0.4426], ["O", "4g", 0.2769, 0.2981, 0.04], ["O", "4g", 0.4055, 0.2107, 0.6707]], "relaxed_in": "r²SCAN", "starting_structure": "a calculated one from the Materials Project"}, "ground_state": {"method": "r²SCAN", "program": "dft", "energy_above_hull_meV_per_atom": 2, "band_gap_eV": 3.5, "magnetic_order": "none"}, "notes_on_the_results": {"notes": ["Spin–orbit coupling doesn't change the gap in r²SCAN on this structure, and so is taken not to change HSE06's."], "on_the_method": {"known_error": "In our tests on crystals other than halides to which it gave 4 to 6 eV, HSE06 missed 14 measured band gaps by 0.4 eV on average, nearly always too narrow, and 28 edges of absorption by as much, either way."}}, "run_times": {"this_property": ["HSE06 single point with band energies (34 atoms, 18 k-points, bands at 6 k-points): 39 s on 16 vCPUs (AMD EPYC).", "r²SCAN+SOC single point with band energies (34 atoms, 24 k-points, with a search for the band edges over many further k-points): 31 s on 16 vCPUs (AMD EPYC).", "Together these used 19 vCPU-minutes.", "Of these, the runs added for a study of the band edges with spin–orbit coupling (methods run: r²SCAN+SOC) used 8.3 vCPU-minutes.", "A calculation may also rest on runs that weren't added for it."]}}